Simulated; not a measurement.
{"formula": "Y4SbAs2P", "space_group": "P2/m", "property": "relaxed structure and formation energy", "method": {"name": "r²SCAN+rVV10", "program": "dft"}, "notes": ["A learned potential took the relaxation's first steps, and DFT finished it. No distortion of lower symmetry was looked for, except any that an order of spins or orbitals brings, so the crystal may be unstable against one.", "The values with spin–orbit coupling rest on a further run, with no atom moved. All the others leave it out.", "The hull is built from a list of measured and predicted phases of these elements, in the same method. Most of those were relaxed by a learned potential and then loosely by DFT, which in a few left the potential's cell as it was.", "In our tests the cohesive energies of 22 transition metals missed by 0.4 eV per atom on average, and a compound carries its elements' errors in proportion.", "The states at the Fermi level are averaged over about 0.1 eV.", "A label such as Y1 counts that element's sites, in the structure's order.", "Our list of phases has no other structure of this formula, so none was compared."], "structure": {"cell": {"a": 7.184, "b": 4.14, "c": 7.202, "beta": 109.41}, "sites": [["Y", "2m", 0.2511, 0, 0.7408], ["Y", "2n", 0.2587, 0.5, 0.2631], ["Sb", "1a", 0, 0, 0], ["As", "1e", 0.5, 0.5, 0], ["As", "1g", 0.5, 0, 0.5], ["P", "1f", 0, 0.5, 0.5]], "relaxed_in": "r²SCAN+rVV10", "before_relaxation": {"source": "a calculated one from the Alexandria database", "space_group": "P2/m", "cell": {"a": 7.211, "b": 4.158, "c": 7.239, "beta": 109.36}, "sites": [["Y", "2m", 0.2505, 0, 0.7398], ["Y", "2n", 0.2584, 0.5, 0.2638], ["Sb", "1a", 0, 0, 0], ["As", "1e", 0.5, 0.5, 0], ["As", "1g", 0.5, 0, 0.5], ["P", "1f", 0, 0.5, 0.5]]}}, "values": {"formation_energy_eV_per_atom": -1.696, "energy_above_hull_meV_per_atom": 42, "cohesive_energy_eV_per_atom": 5.43, "band_gap_eV": 0.0, "states_at_fermi_level_per_eV_per_atom": 0.09, "unenhanced_sommerfeld_coefficient_mJ_per_K2_per_mol_of_atoms": 0.2, "density_g_per_cm3": 5.41, "volume_Å3_per_atom": 25.25, "magnetic_order": "none", "formation_energy_with_spin_orbit_eV_per_atom": -1.697, "band_gap_with_spin_orbit_eV": 0.0, "states_at_fermi_level_with_spin_orbit_per_eV_per_atom": 0.09, "dimensions_of_bonding": 3, "is_polar": false, "nearest_neighbours_Å": {"Y–As": 2.87, "Y–P": 2.91, "Y–Sb": 3.0}, "neighbours": {"Y1": "3 As (1 at 2.87 and 2 at 2.96 Å), 2 P at 2.91 Å and 1 Sb at 3.00 Å", "Y2": "3 As (2 at 2.87 and 1 at 2.96 Å), 1 P at 2.91 Å and 2 Sb at 3.00 Å [YAs₃P, with angles of 91, 92 and 176°]", "Sb": "6 Y at 3.00 Å [octahedron]", "As1": "6 Y at 2.96 Å", "As2": "6 Y at 2.87 Å", "P": "6 Y at 2.91 Å"}, "shortest_distances_of_other_pairs_Å": {"Y–Y": 3.98}, "lowest_mixture_of_other_formulas": [{"formula": "YAs", "space_group": "Fm-3m", "share_of_atoms": 0.5, "formation_energy_eV_per_atom": -1.831, "structure_is_from": "the Materials Project"}, {"formula": "YP", "space_group": "Fm-3m", "share_of_atoms": 0.25, "formation_energy_eV_per_atom": -1.885, "structure_is_from": "the Materials Project"}, {"formula": "YSb", "space_group": "Fm-3m", "share_of_atoms": 0.25, "formation_energy_eV_per_atom": -1.405, "structure_is_from": "the Materials Project"}], "energy_above_that_mixture_meV_per_atom": 42}, "notes_on_the_results": {"notes": ["Through its 3 As and 2 P, Y1 shares edges with 8 Y, and corners with 9 Y (Y–P/As–Y 92 to 180°). Through its 3 As and 1 P, Y2 shares edges with 5 Y, and corners with 10 Y (Y–As/P–Y 92 to 180°). That count leaves out Sb.", "The formation energy is relative to hcp Y (ferromagnetic in r²SCAN+rVV10, unlike the real metal; the moments lower that metal by about 40 meV per Y atom), rhombohedral Sb, grey As and black P (measured enthalpies usually start from red P or else from white P, which lies higher).", "No lower state came from starting with parallel spins.", "Its electrons could fill whole bands, but these overlap the next by at least 0.78 eV."], "on_the_method": {"known_error": "On compounds with a large volume per atom in our tests, it missed measured formation enthalpies by 0.06 eV per atom and volumes by 1.7% on average. Its competing phases and elements may have used any of our builds. Put on one zero, their energies agreed within 0.13 meV per atom in nine of ten, but about one magnetic run in fifty ended in another state."}}, "run_times": {"relaxation_and_ground_state": ["The learned potential PET-MAD, first guess at the structure, which DFT may not use (8 atoms): 16 s on 4 vCPUs (AMD EPYC).", "r²SCAN+rVV10 single point, 2 runs (8 atoms): 12 s (144 k-points, light settings) and 13 s (48 k-points, spin-polarised) on 4 vCPUs (AMD EPYC).", "r²SCAN+rVV10 single point, 3 runs (8 atoms): from 7 s (144 k-points, spin-polarised, light settings) to 9 s (420 k-points) on 16 vCPUs (AMD EPYC), summing to 24 s.", "r²SCAN+rVV10 relaxation (8 atoms, 200 k-points, 4 steps): 11 s on 16 vCPUs (AMD EPYC).", "r²SCAN+rVV10 single point with band energies (8 atoms, 240 k-points, bands at 324 k-points): 10 s on 16 vCPUs (AMD EPYC).", "r²SCAN+rVV10 single point with density of states (8 atoms, 96 k-points, 768-point k-mesh for the density of states): 11 s on 16 vCPUs (AMD EPYC).", "r²SCAN+rVV10+SOC single point with density of states (8 atoms, 96 k-points, 768-point k-mesh for the density of states): 26 s on 16 vCPUs (AMD EPYC).", "Together these used 25 vCPU-minutes."]}}